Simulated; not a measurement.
{"formula": "Pd4Pt5Ge4", "space_group": "I4/m", "property": "Bader charges", "method": {"name": "r²SCAN, with Bader's analysis of the density", "program": "our DFT code", "known_error": "In our tests on over 100 crystals, our DFT code's and VASP's mean charges of an element differed by 0.01 e in the median, and by about 0.3 e at most, in perchlorates, where our DFT code's match a calculation with all the electrons."}, "notes": ["A Bader charge is not an oxidation state: in a salt it's usually smaller, and in an alloy it also counts how the atoms share the space.", "Our own script averages the atoms' charges, and gives any maximum of the density on a bond between two like atoms of a non-metal or metalloid to those atoms.", "Electrons between the atoms, as in an electride, count as an atom's unless the density has a maximum there.", "The values leave out spin–orbit coupling."], "structure": {"cell": {"a": 9.804, "c": 4.093}, "sites": [["Pd", "8h", 0.1025, 0.3902, 0], ["Pt", "2a", 0, 0, 0], ["Pt", "8h", 0.3175, 0.61, 0], ["Ge", "8h", 0.1025, 0.7562, 0]], "relaxed_in": "r²SCAN", "starting_structure": "a calculated one from the Alexandria database"}, "values": {"mean_charges_e": {"Pd": -0.16, "Pt": -0.43, "Ge": 0.69}, "mean_basin_volumes_Å3": {"Pd": 15.4, "Pt": 17.6, "Ge": 11.8}}, "ground_state": {"method": "r²SCAN", "program": "our DFT code", "energy_above_hull_meV_per_atom": 94, "magnetic_order": "none"}, "run_times": {"this_property": ["Our DFT code, r²SCAN single point with Bader charges (13 atoms, 648 k-points): 15 s on 16 vCPUs (Intel Xeon)."]}}